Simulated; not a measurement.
{"formula": "FeOF", "space_group": "Pmn2_1", "property": "magnetic ordering temperature, exchange couplings and magnons", "method": {"name": "r²SCAN linear response, with a classical Monte Carlo", "program": "The DFT code and UppASD 6.0.2"}, "notes": ["These values belong to the calculated collinear order, which may well not be the real one, and another order would have others.", "The spins are turned slightly, with all the electrons free to relax, and the energy is mapped on E = −Σ J e·e over pairs of unit vectors, so a positive J favours parallel spins.", "The response leaves out the U with which the crystal was relaxed.", "The model leaves out anisotropy, which can hold a collinear order against a small gain.", "The Curie–Weiss temperature is much rougher than an ordering temperature, and can have the wrong sign where couplings compete.", "A coupling's neighbours are the number of such pairs that an atom of its first site has, on average.", "With the same couplings, quantum spins S would have mean-field and Curie–Weiss temperatures (S + 1)/S times as large as these classical ones.", "The remaining notes are on the crystal's structure and ground state.", "A non-collinear magnetic order, of which none was calculated, may be lower.", "In our tests on oxides, the gap in r²SCAN with a U missed measured ones by 0.5 eV on average, and was about as often too wide as too narrow.", "r²SCAN+U can choose the wrong magnetic order, or give one to a crystal that really has none."], "caution": "Some of these results are doubtful; see the notes after them.", "values": {"neel_temperature_K": 404, "mean_field_temperature_K": 889, "curie_weiss_temperature_K": -1440, "model_keeps_the_order": false, "magnon_bandwidth_meV": null, "mean_spins_with_what_they_induce_μB": {"Fe": 4.7}, "chief_couplings": [{"pair": "Fe–Fe", "distance_Å": 3.04, "neighbours": 2, "spins": "parallel", "J_meV": -33.1}, {"pair": "Fe–Fe", "distance_Å": 3.4, "neighbours": 4, "spins": "opposed", "J_meV": -70.4}, {"pair": "Fe–Fe", "distance_Å": 3.9, "neighbours": 4, "spins": "opposed", "J_meV": -6.2}, {"pair": "Fe–Fe", "distance_Å": 5.48, "neighbours": 4, "spins": "opposed", "J_meV": 1.7}]}, "measured": ["Measured on FeOF (P42/mnm): Néel temperature 315 K."], "structure": {"cell": {"a": 3.044, "b": 4.641, "c": 4.695}, "sites": [["Fe", "2a", 0, 0.2078, 0], ["O", "2a", 0, 0.9474, 0.3061], ["F", "2a", 0, 0.5494, 0.7]], "relaxed_in": "r²SCAN+U (U = 2.5 eV on Fe)", "starting_structure": "a calculated one from the Materials Project"}, "ground_state": {"method": "r²SCAN+U", "program": "dft", "energy_above_hull_meV_per_atom": 7, "magnetic_order": "antiferromagnetic"}, "notes_on_the_results": {"notes": ["In this calculation it is an insulator. The moment on O (0.14 μB) counts as induced, and not as a spin. Induced moments are by Hirshfeld's partitioning.", "All of one atom's couplings add up to: Fe +228 meV. In such a sum each counts as positive where it favours this order. The model fades them out between 7 and 14 Å, and each sum is of the faded ones, though the chief couplings are given whole. In the model, parallel spins lie 300 meV per spin above this order, with the structure held.", "Cooled in UppASD, the model ends in a spiral or canted state, 1.0 meV per spin below this order. That gain is 0.9% of the cooled state's energy. In that state the Fe–Fe pairs at 3.04 Å that are parallel in this order have a mean cosine of +0.67, and the Fe–Fe pairs at 3.40 Å that are opposed in this order have a mean cosine of −0.91.", "In a classical Monte Carlo (UppASD) the cooled state orders at 404 K, against 889 K in mean field. That state isn't the collinear order that was calculated, but is nearly level with it and has no net moment either, so its temperatures are taken for the crystal's.", "The response is on a k-mesh of 360 points, with a smearing of 0.05 eV.", "For Cr, Mn, Fe and Ni, r²SCAN's couplings are usually too strong (judging by Alaei et al., arXiv:2504.15764). Classical spins order too low, which partly hides that in the temperature."]}, "run_times": {"this_property": ["r²SCAN single point (6 atoms, 192 k-points, spin-polarised, light settings): 13 s on 4 vCPUs (AMD EPYC).", "r²SCAN single point with exchange couplings (6 atoms, 360 k-points, spin-polarised): 5.8 min on 4 vCPUs (Intel Xeon).", "UppASD, classical Heisenberg Monte Carlo temperature scan with the model's ground state (2 spins and 350 couplings per cell, supercells of some thousands of spins): 5.3 min on 2 vCPUs (Intel Xeon).", "Together these used 34 vCPU-minutes."]}}